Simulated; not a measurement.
{"material": "amorphous In₂Si₂O₇ on GaN", "family": "amorphous insulators on GaN and silicon carbide", "design": {"channel": "GaN", "host": "In", "guest": "Si", "share": 0.5, "nitrogen": 0}, "what": "one periodic stack of amorphous In₂Si₂O₇ and GaN(0001), with two interfaces", "formula": "Ga120In22H18N120O86Si22", "method": "Quenched from the melt with the learned potential PET-MAD, and partly relaxed in r²SCAN with the channel's inner planes held. The barriers use this stack's line-up, HSE06 edges for the channel, and dielectric-dependent PBE0 edges for the vibrating glass. The channel is two mirrored halves, whose backs are capped with hydrogen and face each other across a gap.", "check_against_measurements": {"summary": "Barriers for holes were compared with 18 photoemission values from three groups, mostly of simple oxides on GaN. A change of insulator within one group's values was 0.63 eV off, against 1.03 eV for predicting no change, but among the metal oxides alone it was hardly better than predicting no change. Barriers for electrons failed the same check (1.6 eV off, no better than no change), and oxynitrides, the interface's own dipole and the other properties are unchecked.", "properties": {"barrier for holes": {"bar": "missed, with an error in a change of 0.63 eV, where 0.5 was allowed and predicting no change gives 1.03", "least_change_taken_as_resolved": "0.65 eV"}}, "failed": {"barrier for electrons": "an error in a change of 1.63 eV, against a bar of 0.50 and 1.60 for predicting no change"}}, "known_limit": "Against 12 measured cases on GaN and SiC, ten of this method's conduction edges were within about 0.8 eV, as often high as low. MgO's was about 3 eV too low, and that of an oxide of Al and Ti 1.5 eV too high. So a change in the barrier for electrons between insulators was no better than predicting none.", "caveats": ["By our own rule, a cell is partly crystallised if its cations' strongest Bragg peak is over half a perfect crystal's. Glassy ones have 0.15 to 0.4 of it, and some lie between.", "The hybrid's gaps of these glasses can miss those of real films by about 2 eV either way. Silica's is 9.9 eV against a measured 8.9 (Afanas'ev and Stesmans, 2000), and MgO's barriers on GaN are 2.3 eV for holes and 0.1 for electrons, against a measured 1.2 and 2.8 (Supardan and colleagues, 2019)."], "against_photoemission": "This very pair wasn't compared. In the check's SiO₂ on GaN, the barrier for holes is within 0.1 eV of the median of 2 series of measurements (whose values span 1.2 eV). This design may miss by another amount.", "quench_ps": 13.8, "partly_crystallised": false, "strongest_bragg_peak_of_the_cations": 0.22, "barriers_ev": {"electrons": 0.812, "holes": 1.233}, "r2scan_gap_at_one_k_point_ev": 1.955, "largest_force_left_ev_angstrom": 0.139, "structure_from_learned_potential": {"lattice_angstrom": [[9.567, 5.524, 0.0], [-9.567, 5.524, 0.0], [0.0, 0.0, 47.194]], "sites_fractional": [["Ga", 0.0001, 0.497, 0.593], ["Ga", 0.1679, 0.8294, 0.5936], ["Ga", 0.003, 0.9985, 0.5927], ["Ga", 0.1714, 0.3297, 0.5947], ["Ga", 0.3282, 0.6571, 0.5948], ["Ga", 0.3347, 0.1628, 0.5954], ["Ga", 0.4999, 0.4935, 0.5949], ["Ga", 0.6709, 0.8308, 0.5926], ["Ga", 0.5101, 0.9986, 0.5952], ["Ga", 0.6668, 0.33, 0.5951], ["Ga", 0.8339, 0.6649, 0.5921], ["Ga", 0.8407, 0.1681, 0.5954], ["N", 0.1677, 0.6646, 0.5802], ["N", 0.3387, 0.9948, 0.5823], ["N", 0.1705, 0.1636, 0.5801], ["N", 0.3359, 0.497, 0.5808], ["N", 0.4985, 0.8257, 0.5818], ["N", 0.5006, 0.3285, 0.5809], ["N", 0.6664, 0.6623, 0.5808], ["N", 0.8354, 0.0003, 0.5804], ["N", 0.6727, 0.1663, 0.5812], ["N", 0.831, 0.4964, 0.5802], ["N", 0.0029, 0.8311, 0.5799], ["N", 0.0057, 0.3334, 0.581], ["Ga", 0.167, 0.6665, 0.5392], ["Ga", 0.3343, 0.9997, 0.5401], ["Ga", 0.1678, 0.1668, 0.5393], ["Ga", 0.3336, 0.4995, 0.5397], ["Ga", 0.499, 0.8321, 0.5399], ["Ga", 0.5001, 0.3326, 0.5398], ["Ga", 0.666, 0.6655, 0.5392], ["Ga", 0.8338, 0.0009, 0.5393], ["Ga", 0.6678, 0.167, 0.5399], ["Ga", 0.8325, 0.4989, 0.5392], ["Ga", 0.0007, 0.8333, 0.5389], ["Ga", 0.0009, 0.3331, 0.5396], ["N", 0.0, 0.5, 0.5259], ["N", 0.1667, 0.8333, 0.5259], ["N", 0.0, 0.0, 0.5259], ["N", 0.1667, 0.3333, 0.5259], ["N", 0.3333, 0.6667, 0.5259], ["N", 0.3333, 0.1667, 0.5259], ["N", 0.5, 0.5, 0.5259], ["N", 0.6667, 0.8333, 0.5259], ["N", 0.5, 0.0, 0.5259], ["N", 0.6667, 0.3333, 0.5259], ["N", 0.8333, 0.6667, 0.5259], ["N", 0.8333, 0.1667, 0.5259], ["Ga", 0.0, 0.5, 0.4845], ["Ga", 0.1667, 0.8333, 0.4845], ["Ga", 0.0, 0.0, 0.4845], ["Ga", 0.1667, 0.3333, 0.4845], ["Ga", 0.3333, 0.6667, 0.4845], ["Ga", 0.3333, 0.1667, 0.4845], ["Ga", 0.5, 0.5, 0.4845], ["Ga", 0.6667, 0.8333, 0.4845], ["Ga", 0.5, 0.0, 0.4845], ["Ga", 0.6667, 0.3333, 0.4845], ["Ga", 0.8333, 0.6667, 0.4845], ["Ga", 0.8333, 0.1667, 0.4845], ["N", 0.1667, 0.6667, 0.4709], ["N", 0.3333, 1.0, 0.4709], ["N", 0.1667, 0.1667, 0.4709], ["N", 0.3333, 0.5, 0.4709], ["N", 0.5, 0.8333, 0.4709], ["N", 0.5, 0.3333, 0.4709], ["N", 0.6667, 0.6667, 0.4709], ["N", 0.8333, 1.0, 0.4709], ["N", 0.6667, 0.1667, 0.4709], ["N", 0.8333, 0.5, 0.4709], ["N", 0.0, 0.8333, 0.4709], ["N", 1.0, 0.3333, 0.4709], ["Ga", 0.1667, 0.6667, 0.4294], ["Ga", 0.3333, 1.0, 0.4294], ["Ga", 0.1667, 0.1667, 0.4294], ["Ga", 0.3333, 0.5, 0.4294], ["Ga", 0.5, 0.8333, 0.4294], ["Ga", 0.5, 0.3333, 0.4294], ["Ga", 0.6667, 0.6667, 0.4294], ["Ga", 0.8333, 1.0, 0.4294], ["Ga", 0.6667, 0.1667, 0.4294], ["Ga", 0.8333, 0.5, 0.4294], ["Ga", 0.0, 0.8333, 0.4294], ["Ga", 1.0, 0.3333, 0.4294], ["N", 0.0, 0.5, 0.4159], ["N", 0.1667, 0.8333, 0.4159], ["N", 0.0, 0.0, 0.4159], ["N", 0.1667, 0.3333, 0.4159], ["N", 0.3333, 0.6667, 0.4159], ["N", 0.3333, 0.1667, 0.4159], ["N", 0.5, 0.5, 0.4159], ["N", 0.6667, 0.8333, 0.4159], ["N", 0.5, 0.0, 0.4159], ["N", 0.6667, 0.3333, 0.4159], ["N", 0.8333, 0.6667, 0.4159], ["N", 0.8333, 0.1667, 0.4159], ["Ga", 0.0, 0.5, 0.3744], ["Ga", 0.1667, 0.8333, 0.3744], ["Ga", 0.0, 0.0, 0.3744], ["Ga", 0.1667, 0.3333, 0.3744], ["Ga", 0.3333, 0.6667, 0.3744], ["Ga", 0.3333, 0.1667, 0.3744], ["Ga", 0.5, 0.5, 0.3744], ["Ga", 0.6667, 0.8333, 0.3744], ["Ga", 0.5, 0.0, 0.3744], ["Ga", 0.6667, 0.3333, 0.3744], ["Ga", 0.8333, 0.6667, 0.3744], ["Ga", 0.8333, 0.1667, 0.3744], ["N", 0.1667, 0.6667, 0.3608], ["N", 0.3333, 1.0, 0.3608], ["N", 0.1667, 0.1667, 0.3608], ["N", 0.3333, 0.5, 0.3608], ["N", 0.5, 0.8333, 0.3608], ["N", 0.5, 0.3333, 0.3608], ["N", 0.6667, 0.6667, 0.3608], ["N", 0.8333, 1.0, 0.3608], ["N", 0.6667, 0.1667, 0.3608], ["N", 0.8333, 0.5, 0.3608], ["N", 0.0, 0.8333, 0.3608], ["N", 1.0, 0.3333, 0.3608], ["H", 0.3333, 1.0, 0.3392], ["H", 0.1667, 0.1667, 0.3392], ["H", 0.3333, 0.5, 0.3392], ["H", 0.5, 0.8333, 0.3392], ["H", 0.6667, 0.6667, 0.3392], ["H", 0.6667, 0.1667, 0.3392], ["H", 0.8333, 0.5, 0.3392], ["H", 0.0, 0.8333, 0.3392], ["H", 1.0, 0.3333, 0.3392], ["Ga", 0.9948, 0.5003, 0.0016], ["Ga", 0.1654, 0.83, 0.001], ["Ga", 0.9985, 0.9998, 0.9996], ["Ga", 0.1617, 0.3337, 0.0003], ["Ga", 0.3236, 0.6626, 0.0002], ["Ga", 0.3316, 0.1668, 0.0024], ["Ga", 0.4927, 0.4982, 0.0016], ["Ga", 0.6666, 0.8393, 0.9971], ["Ga", 0.4972, 0.0006, 0.9978], ["Ga", 0.663, 0.3362, 0.9998], ["Ga", 0.8353, 0.6686, 0.9996], ["Ga", 0.8303, 0.168, 0.0], ["N", 0.1608, 0.6621, 0.0152], ["N", 0.3343, 0.0015, 0.014], ["N", 0.1643, 0.1667, 0.0132], ["N", 0.3291, 0.4971, 0.015], ["N", 0.4968, 0.8325, 0.0112], ["N", 0.4982, 0.3353, 0.0144], ["N", 0.6641, 0.6693, 0.0109], ["N", 0.8323, 0.0022, 0.0136], ["N", 0.6628, 0.168, 0.0125], ["N", 0.8276, 0.4997, 0.0141], ["N", 0.9999, 0.8346, 0.0138], ["N", 0.9954, 0.3326, 0.0147], ["Ga", 0.166, 0.6658, 0.0556], ["Ga", 0.334, 0.9998, 0.0551], ["Ga", 0.1658, 0.1666, 0.0549], ["Ga", 0.3324, 0.4993, 0.0555], ["Ga", 0.4999, 0.8334, 0.0538], ["Ga", 0.5003, 0.3337, 0.0555], ["Ga", 0.6669, 0.6679, 0.0541], ["Ga", 0.8335, 0.0006, 0.0547], ["Ga", 0.6662, 0.1667, 0.0544], ["Ga", 0.8327, 0.4999, 0.0551], ["Ga", 0.0004, 0.8337, 0.0549], ["Ga", 0.9994, 0.3331, 0.0553], ["N", 0.0, 0.5, 0.0686], ["N", 0.1667, 0.8333, 0.0686], ["N", 0.0, 0.0, 0.0686], ["N", 0.1667, 0.3333, 0.0686], ["N", 0.3333, 0.6667, 0.0686], ["N", 0.3333, 0.1667, 0.0686], ["N", 0.5, 0.5, 0.0686], ["N", 0.6667, 0.8333, 0.0686], ["N", 0.5, 0.0, 0.0686], ["N", 0.6667, 0.3333, 0.0686], ["N", 0.8333, 0.6667, 0.0686], ["N", 0.8333, 0.1667, 0.0686], ["Ga", 0.0, 0.5, 0.1101], ["Ga", 0.1667, 0.8333, 0.1101], ["Ga", 0.0, 0.0, 0.1101], ["Ga", 0.1667, 0.3333, 0.1101], ["Ga", 0.3333, 0.6667, 0.1101], ["Ga", 0.3333, 0.1667, 0.1101], ["Ga", 0.5, 0.5, 0.1101], ["Ga", 0.6667, 0.8333, 0.1101], ["Ga", 0.5, 0.0, 0.1101], ["Ga", 0.6667, 0.3333, 0.1101], ["Ga", 0.8333, 0.6667, 0.1101], ["Ga", 0.8333, 0.1667, 0.1101], ["N", 0.1667, 0.6667, 0.1236], ["N", 0.3333, 1.0, 0.1236], ["N", 0.1667, 0.1667, 0.1236], ["N", 0.3333, 0.5, 0.1236], ["N", 0.5, 0.8333, 0.1236], ["N", 0.5, 0.3333, 0.1236], ["N", 0.6667, 0.6667, 0.1236], ["N", 0.8333, 1.0, 0.1236], ["N", 0.6667, 0.1667, 0.1236], ["N", 0.8333, 0.5, 0.1236], ["N", 0.0, 0.8333, 0.1236], ["N", 1.0, 0.3333, 0.1236], ["Ga", 0.1667, 0.6667, 0.1651], ["Ga", 0.3333, 1.0, 0.1651], ["Ga", 0.1667, 0.1667, 0.1651], ["Ga", 0.3333, 0.5, 0.1651], ["Ga", 0.5, 0.8333, 0.1651], ["Ga", 0.5, 0.3333, 0.1651], ["Ga", 0.6667, 0.6667, 0.1651], ["Ga", 0.8333, 1.0, 0.1651], ["Ga", 0.6667, 0.1667, 0.1651], ["Ga", 0.8333, 0.5, 0.1651], ["Ga", 0.0, 0.8333, 0.1651], ["Ga", 1.0, 0.3333, 0.1651], ["N", 0.0, 0.5, 0.1787], ["N", 0.1667, 0.8333, 0.1787], ["N", 0.0, 0.0, 0.1787], ["N", 0.1667, 0.3333, 0.1787], ["N", 0.3333, 0.6667, 0.1787], ["N", 0.3333, 0.1667, 0.1787], ["N", 0.5, 0.5, 0.1787], ["N", 0.6667, 0.8333, 0.1787], ["N", 0.5, 0.0, 0.1787], ["N", 0.6667, 0.3333, 0.1787], ["N", 0.8333, 0.6667, 0.1787], ["N", 0.8333, 0.1667, 0.1787], ["Ga", 0.0, 0.5, 0.2201], ["Ga", 0.1667, 0.8333, 0.2201], ["Ga", 0.0, 0.0, 0.2201], ["Ga", 0.1667, 0.3333, 0.2201], ["Ga", 0.3333, 0.6667, 0.2201], ["Ga", 0.3333, 0.1667, 0.2201], ["Ga", 0.5, 0.5, 0.2201], ["Ga", 0.6667, 0.8333, 0.2201], ["Ga", 0.5, 0.0, 0.2201], ["Ga", 0.6667, 0.3333, 0.2201], ["Ga", 0.8333, 0.6667, 0.2201], ["Ga", 0.8333, 0.1667, 0.2201], ["N", 0.1667, 0.6667, 0.2337], ["N", 0.3333, 1.0, 0.2337], ["N", 0.1667, 0.1667, 0.2337], ["N", 0.3333, 0.5, 0.2337], ["N", 0.5, 0.8333, 0.2337], ["N", 0.5, 0.3333, 0.2337], ["N", 0.6667, 0.6667, 0.2337], ["N", 0.8333, 1.0, 0.2337], ["N", 0.6667, 0.1667, 0.2337], ["N", 0.8333, 0.5, 0.2337], ["N", 0.0, 0.8333, 0.2337], ["N", 1.0, 0.3333, 0.2337], ["H", 0.3333, 1.0, 0.2553], ["H", 0.1667, 0.1667, 0.2553], ["H", 0.3333, 0.5, 0.2553], ["H", 0.5, 0.8333, 0.2553], ["H", 0.6667, 0.6667, 0.2553], ["H", 0.6667, 0.1667, 0.2553], ["H", 0.8333, 0.5, 0.2553], ["H", 0.0, 0.8333, 0.2553], ["H", 1.0, 0.3333, 0.2553], ["O", 0.978, 0.6545, 0.6771], ["O", 0.6323, 0.3574, 0.9602], ["O", 0.573, 0.9994, 0.6324], ["In", 0.6753, 0.9071, 0.7153], ["O", 0.0462, 0.206, 0.7595], ["O", 0.738, 0.0041, 0.675], ["O", 0.577, 0.7852, 0.7533], ["O", 0.3966, 0.2683, 0.8369], ["Si", 0.8784, 0.7015, 0.9295], ["O", 0.3558, 0.2062, 0.6879], ["O", 0.2838, 0.5864, 0.965], ["O", 0.714, 0.7933, 0.847], ["In", 0.804, 0.4009, 0.9273], ["O", 0.8157, 0.5677, 0.9093], ["Si", 0.8478, 0.5192, 0.6953], ["Si", 0.9369, 0.7136, 0.8079], ["O", 0.2921, 0.9084, 0.6822], ["O", 0.427, 0.4347, 0.9614], ["O", 0.452, 0.7136, 0.8531], ["O", 0.7222, 0.9219, 0.9606], ["O", 0.5365, 0.3173, 0.7919], ["O", 0.1139, 0.3096, 0.9622], ["O", 0.2763, 0.6087, 0.6329], ["O", 0.2651, 0.2054, 0.7382], ["O", 0.6922, 0.2142, 0.9046], ["Si", 0.555, 0.6538, 0.8453], ["O", 0.5559, 0.1147, 0.686], ["In", 0.0155, 0.5804, 0.7559], ["O", 0.3571, 0.176, 0.9626], ["O", 0.4681, 0.8784, 0.716], ["O", 0.9681, 0.4628, 0.9631], ["In", 0.2851, 0.8801, 0.7878], ["O", 0.9874, 0.9805, 0.9607], ["O", 0.8573, 0.6579, 0.9621], ["O", 0.4939, 0.4815, 0.6337], ["O", 0.0405, 0.8072, 0.9212], ["O", 0.4854, 0.7759, 0.6667], ["Si", 0.153, 0.4319, 0.7142], ["In", 0.0222, 0.1709, 0.6581], ["O", 0.2952, 0.0655, 0.7956], ["In", 0.1516, 0.4266, 0.8857], ["O", 0.1884, 0.3135, 0.6329], ["O", 0.1388, 0.3358, 0.6873], ["In", 0.2794, 0.7334, 0.6658], ["O", 0.7021, 0.1156, 0.8522], ["Si", 0.2112, 0.2842, 0.7588], ["O", 0.8733, 0.1942, 0.6343], ["Si", 0.3806, 0.5532, 0.9453], ["O", 0.9993, 0.6816, 0.8366], ["In", 0.6667, 0.0418, 0.9299], ["O", 0.4821, 0.3185, 0.9146], ["O", 0.7237, 0.9166, 0.7983], ["Si", 0.9868, 0.6568, 0.643], ["O", 0.8431, 0.3791, 0.6864], ["In", 0.3746, 0.6776, 0.7399], ["O", 0.37, 0.0477, 0.7286], ["O", 0.6993, 0.5136, 0.6847], ["Si", 0.1432, 0.7005, 0.85], ["In", 0.7299, 0.212, 0.6606], ["O", 0.6279, 0.5833, 0.7376], ["O", 0.8353, 0.2016, 0.9598], ["Si", 0.3926, 0.2048, 0.7223], ["O", 0.5123, 0.0249, 0.9583], ["In", 0.5605, 0.7072, 0.9017], ["Si", 0.9929, 0.3358, 0.9506], ["Si", 0.6239, 0.9231, 0.7743], ["O", 0.2101, 0.8142, 0.9654], ["In", 0.6253, 0.4428, 0.8289], ["O", 0.6579, 0.3165, 0.6341], ["O", 0.9903, 0.3678, 0.9174], ["Si", 0.4766, 0.3233, 0.9477], ["In", 0.9963, 0.0943, 0.8806], ["O", 0.7133, 0.7548, 0.6943], ["In", 0.4537, 0.8972, 0.8595], ["O", 0.9802, 0.5202, 0.6308], ["O", 0.0205, 0.4154, 0.7309], ["O", 0.8793, 0.2455, 0.8088], ["O", 0.835, 0.4006, 0.7688], ["O", 0.1385, 0.5602, 0.8586], ["In", 0.6773, 0.4492, 0.7598], ["O", 0.7879, 0.5785, 0.8002], ["O", 0.3288, 0.5241, 0.9129], ["Si", 0.3723, 0.228, 0.8028], ["O", 0.4752, 0.0934, 0.8692], ["O", 0.9219, 0.8521, 0.8113], ["In", 0.8547, 0.8413, 0.66], ["O", 0.2625, 0.4397, 0.7406], ["O", 0.1849, 0.8007, 0.8786], ["O", 0.5376, 0.6813, 0.9448], ["O", 0.8737, 0.5797, 0.7267], ["O", 0.3481, 0.1495, 0.6336], ["Si", 0.4318, 0.9933, 0.7037], ["In", 0.2042, 0.0256, 0.6639], ["Si", 0.8131, 0.8956, 0.8227], ["O", 0.5499, 0.3164, 0.7278], ["O", 0.6893, 0.3555, 0.8592], ["O", 0.729, 0.0462, 0.7509], ["O", 0.036, 0.9359, 0.8727], ["In", 0.5108, 0.3319, 0.6588], ["O", 0.537, 0.5647, 0.8178], ["In", 0.3174, 0.9844, 0.9428], ["O", 0.1951, 0.2599, 0.8849], ["Si", 0.6433, 0.2038, 0.8708], ["O", 0.0092, 0.9973, 0.6312], ["O", 0.0504, 0.7494, 0.7829], ["Si", 0.6208, 0.5843, 0.7042], ["Si", 0.8536, 0.939, 0.9414], ["O", 0.5556, 0.5659, 0.8732], ["O", 0.2776, 0.8071, 0.8301], ["O", 0.1388, 0.7979, 0.6344], ["O", 0.9657, 0.2622, 0.8649], ["Si", 0.1213, 0.8908, 0.8929], ["O", 0.8668, 0.0482, 0.9166], ["O", 0.5489, 0.8908, 0.8995], ["Si", 0.8633, 0.1817, 0.8387], ["O", 0.2581, 0.0324, 0.9055], ["O", 0.0226, 0.0046, 0.6833], ["In", 0.8882, 0.2488, 0.7652], ["O", 0.6954, 0.84, 0.6322], ["Si", 0.6146, 0.9026, 0.6515], ["In", 0.3603, 0.2226, 0.8793], ["O", 0.2319, 0.7019, 0.7612], ["O", 0.4654, 0.5059, 0.6908], ["O", 0.4974, 0.9351, 0.7864], ["O", 0.8011, 0.7941, 0.9229], ["O", 0.896, 0.0479, 0.8384], ["O", 0.8606, 0.6849, 0.6323], ["O", 0.2892, 0.3044, 0.7888], ["In", 0.3325, 0.4842, 0.6582], ["O", 0.2498, 0.5934, 0.7009]]}, "structure_after_r2scan": {"lattice_angstrom": [[9.567, 5.524, 0.0], [-9.567, 5.524, 0.0], [0.0, 0.0, 47.194]], "sites_fractional": [["Ga", 0.0, 0.4981, 0.5934], ["Ga", 0.1676, 0.8302, 0.5938], ["Ga", 0.0032, 0.9999, 0.5929], ["Ga", 0.1712, 0.3308, 0.595], ["Ga", 0.3281, 0.6584, 0.595], ["Ga", 0.3344, 0.1638, 0.5957], ["Ga", 0.4996, 0.4946, 0.5952], ["Ga", 0.6708, 0.8322, 0.5931], ["Ga", 0.5097, 0.9995, 0.5953], ["Ga", 0.6664, 0.3311, 0.5953], ["Ga", 0.8341, 0.666, 0.5924], ["Ga", 0.8401, 0.169, 0.5955], ["N", 0.1674, 0.6654, 0.5803], ["N", 0.3382, 0.9957, 0.5825], ["N", 0.1707, 0.1649, 0.5802], ["N", 0.3357, 0.498, 0.5809], ["N", 0.4988, 0.8268, 0.5819], ["N", 0.5003, 0.3295, 0.581], ["N", 0.6667, 0.6637, 0.5811], ["N", 0.8353, 0.0012, 0.5805], ["N", 0.6722, 0.1673, 0.5813], ["N", 0.831, 0.4974, 0.5804], ["N", 0.0028, 0.8321, 0.58], ["N", 0.0055, 0.3345, 0.5811], ["Ga", 0.167, 0.6666, 0.5393], ["Ga", 0.3343, 0.9997, 0.5402], ["Ga", 0.1679, 0.167, 0.5395], ["Ga", 0.3335, 0.4995, 0.5398], ["Ga", 0.499, 0.8321, 0.54], ["Ga", 0.5001, 0.3327, 0.5399], ["Ga", 0.666, 0.6655, 0.5394], ["Ga", 0.8339, 0.0011, 0.5394], ["Ga", 0.6678, 0.1672, 0.54], ["Ga", 0.8324, 0.4989, 0.5394], ["Ga", 0.0007, 0.8334, 0.539], ["Ga", 0.001, 0.3332, 0.5398], ["N", 0.0, 0.5, 0.5259], ["N", 0.1667, 0.8333, 0.5259], ["N", 0.0, 0.0, 0.5259], ["N", 0.1667, 0.3333, 0.5259], ["N", 0.3333, 0.6667, 0.5259], ["N", 0.3333, 0.1667, 0.5259], ["N", 0.5, 0.5, 0.5259], ["N", 0.6667, 0.8333, 0.5259], ["N", 0.5, 0.0, 0.5259], ["N", 0.6667, 0.3333, 0.5259], ["N", 0.8333, 0.6667, 0.5259], ["N", 0.8333, 0.1667, 0.5259], ["Ga", 0.0, 0.5, 0.4845], ["Ga", 0.1667, 0.8333, 0.4845], ["Ga", 0.0, 0.0, 0.4845], ["Ga", 0.1667, 0.3333, 0.4845], ["Ga", 0.3333, 0.6667, 0.4845], ["Ga", 0.3333, 0.1667, 0.4845], ["Ga", 0.5, 0.5, 0.4845], ["Ga", 0.6667, 0.8333, 0.4845], ["Ga", 0.5, 0.0, 0.4845], ["Ga", 0.6667, 0.3333, 0.4845], ["Ga", 0.8333, 0.6667, 0.4845], ["Ga", 0.8333, 0.1667, 0.4845], ["N", 0.1667, 0.6667, 0.4709], ["N", 0.3333, 1.0, 0.4709], ["N", 0.1667, 0.1667, 0.4709], ["N", 0.3333, 0.5, 0.4709], ["N", 0.5, 0.8333, 0.4709], ["N", 0.5, 0.3333, 0.4709], ["N", 0.6667, 0.6667, 0.4709], ["N", 0.8333, 1.0, 0.4709], ["N", 0.6667, 0.1667, 0.4709], ["N", 0.8333, 0.5, 0.4709], ["N", 0.0, 0.8333, 0.4709], ["N", 1.0, 0.3333, 0.4709], ["Ga", 0.1667, 0.6667, 0.4294], ["Ga", 0.3333, 1.0, 0.4294], ["Ga", 0.1667, 0.1667, 0.4294], ["Ga", 0.3333, 0.5, 0.4294], ["Ga", 0.5, 0.8333, 0.4294], ["Ga", 0.5, 0.3333, 0.4294], ["Ga", 0.6667, 0.6667, 0.4294], ["Ga", 0.8333, 1.0, 0.4294], ["Ga", 0.6667, 0.1667, 0.4294], ["Ga", 0.8333, 0.5, 0.4294], ["Ga", 0.0, 0.8333, 0.4294], ["Ga", 1.0, 0.3333, 0.4294], ["N", 0.0, 0.5, 0.4159], ["N", 0.1667, 0.8333, 0.4159], ["N", 0.0, 0.0, 0.4159], ["N", 0.1667, 0.3333, 0.4159], ["N", 0.3333, 0.6667, 0.4159], ["N", 0.3333, 0.1667, 0.4159], ["N", 0.5, 0.5, 0.4159], ["N", 0.6667, 0.8333, 0.4159], ["N", 0.5, 0.0, 0.4159], ["N", 0.6667, 0.3333, 0.4159], ["N", 0.8333, 0.6667, 0.4159], ["N", 0.8333, 0.1667, 0.4159], ["Ga", 0.0, 0.5, 0.3744], ["Ga", 0.1667, 0.8333, 0.3744], ["Ga", 0.0, 0.0, 0.3744], ["Ga", 0.1667, 0.3333, 0.3744], ["Ga", 0.3333, 0.6667, 0.3744], ["Ga", 0.3333, 0.1667, 0.3744], ["Ga", 0.5, 0.5, 0.3744], ["Ga", 0.6667, 0.8333, 0.3744], ["Ga", 0.5, 0.0, 0.3744], ["Ga", 0.6667, 0.3333, 0.3744], ["Ga", 0.8333, 0.6667, 0.3744], ["Ga", 0.8333, 0.1667, 0.3744], ["N", 0.1667, 0.6667, 0.3608], ["N", 0.3333, 1.0, 0.3608], ["N", 0.1667, 0.1667, 0.3608], ["N", 0.3333, 0.5, 0.3608], ["N", 0.5, 0.8333, 0.3608], ["N", 0.5, 0.3333, 0.3608], ["N", 0.6667, 0.6667, 0.3608], ["N", 0.8333, 1.0, 0.3608], ["N", 0.6667, 0.1667, 0.3608], ["N", 0.8333, 0.5, 0.3608], ["N", 0.0, 0.8333, 0.3608], ["N", 1.0, 0.3333, 0.3608], ["H", 0.3333, 1.0, 0.3392], ["H", 0.1667, 0.1667, 0.3392], ["H", 0.3333, 0.5, 0.3392], ["H", 0.5, 0.8333, 0.3392], ["H", 0.6667, 0.6667, 0.3392], ["H", 0.6667, 0.1667, 0.3392], ["H", 0.8333, 0.5, 0.3392], ["H", 0.0, 0.8333, 0.3392], ["H", 1.0, 0.3333, 0.3392], ["Ga", 0.9955, 0.502, 0.0016], ["Ga", 0.1662, 0.8319, 0.0008], ["Ga", 0.9979, 0.0008, 0.9998], ["Ga", 0.162, 0.3349, 0.0003], ["Ga", 0.3243, 0.6641, 0.0003], ["Ga", 0.3318, 0.1686, 0.0023], ["Ga", 0.4934, 0.5, 0.0015], ["Ga", 0.6669, 0.8412, 0.9972], ["Ga", 0.4978, 0.0026, 0.9979], ["Ga", 0.6635, 0.3381, 0.9998], ["Ga", 0.8358, 0.6702, 0.9994], ["Ga", 0.8309, 0.1701, 1.0], ["N", 0.1616, 0.664, 0.0151], ["N", 0.3348, 0.0036, 0.014], ["N", 0.1643, 0.1678, 0.0132], ["N", 0.3297, 0.4982, 0.015], ["N", 0.4974, 0.8343, 0.0113], ["N", 0.4987, 0.337, 0.0144], ["N", 0.6648, 0.6711, 0.0109], ["N", 0.8323, 0.0041, 0.0136], ["N", 0.6637, 0.1701, 0.0125], ["N", 0.8282, 0.5015, 0.014], ["N", 0.0003, 0.8359, 0.0138], ["N", 0.996, 0.3342, 0.0147], ["Ga", 0.166, 0.6659, 0.0555], ["Ga", 0.3341, 1.0, 0.055], ["Ga", 0.1658, 0.1667, 0.0548], ["Ga", 0.3323, 0.4993, 0.0555], ["Ga", 0.4999, 0.8336, 0.0538], ["Ga", 0.5004, 0.3339, 0.0555], ["Ga", 0.6669, 0.668, 0.054], ["Ga", 0.8335, 0.0008, 0.0547], ["Ga", 0.6662, 0.1669, 0.0544], ["Ga", 0.8327, 0.5, 0.055], ["Ga", 0.0004, 0.8338, 0.0548], ["Ga", 0.9994, 0.3332, 0.0553], ["N", 0.0, 0.5, 0.0686], ["N", 0.1667, 0.8333, 0.0686], ["N", 0.0, 0.0, 0.0686], ["N", 0.1667, 0.3333, 0.0686], ["N", 0.3333, 0.6667, 0.0686], ["N", 0.3333, 0.1667, 0.0686], ["N", 0.5, 0.5, 0.0686], ["N", 0.6667, 0.8333, 0.0686], ["N", 0.5, 0.0, 0.0686], ["N", 0.6667, 0.3333, 0.0686], ["N", 0.8333, 0.6667, 0.0686], ["N", 0.8333, 0.1667, 0.0686], ["Ga", 0.0, 0.5, 0.1101], ["Ga", 0.1667, 0.8333, 0.1101], ["Ga", 0.0, 0.0, 0.1101], ["Ga", 0.1667, 0.3333, 0.1101], ["Ga", 0.3333, 0.6667, 0.1101], ["Ga", 0.3333, 0.1667, 0.1101], ["Ga", 0.5, 0.5, 0.1101], ["Ga", 0.6667, 0.8333, 0.1101], ["Ga", 0.5, 0.0, 0.1101], ["Ga", 0.6667, 0.3333, 0.1101], ["Ga", 0.8333, 0.6667, 0.1101], ["Ga", 0.8333, 0.1667, 0.1101], ["N", 0.1667, 0.6667, 0.1236], ["N", 0.3333, 1.0, 0.1236], ["N", 0.1667, 0.1667, 0.1236], ["N", 0.3333, 0.5, 0.1236], ["N", 0.5, 0.8333, 0.1236], ["N", 0.5, 0.3333, 0.1236], ["N", 0.6667, 0.6667, 0.1236], ["N", 0.8333, 1.0, 0.1236], ["N", 0.6667, 0.1667, 0.1236], ["N", 0.8333, 0.5, 0.1236], ["N", 0.0, 0.8333, 0.1236], ["N", 1.0, 0.3333, 0.1236], ["Ga", 0.1667, 0.6667, 0.1651], ["Ga", 0.3333, 1.0, 0.1651], ["Ga", 0.1667, 0.1667, 0.1651], ["Ga", 0.3333, 0.5, 0.1651], ["Ga", 0.5, 0.8333, 0.1651], ["Ga", 0.5, 0.3333, 0.1651], ["Ga", 0.6667, 0.6667, 0.1651], ["Ga", 0.8333, 1.0, 0.1651], ["Ga", 0.6667, 0.1667, 0.1651], ["Ga", 0.8333, 0.5, 0.1651], ["Ga", 0.0, 0.8333, 0.1651], ["Ga", 1.0, 0.3333, 0.1651], ["N", 0.0, 0.5, 0.1787], ["N", 0.1667, 0.8333, 0.1787], ["N", 0.0, 0.0, 0.1787], ["N", 0.1667, 0.3333, 0.1787], ["N", 0.3333, 0.6667, 0.1787], ["N", 0.3333, 0.1667, 0.1787], ["N", 0.5, 0.5, 0.1787], ["N", 0.6667, 0.8333, 0.1787], ["N", 0.5, 0.0, 0.1787], ["N", 0.6667, 0.3333, 0.1787], ["N", 0.8333, 0.6667, 0.1787], ["N", 0.8333, 0.1667, 0.1787], ["Ga", 0.0, 0.5, 0.2201], ["Ga", 0.1667, 0.8333, 0.2201], ["Ga", 0.0, 0.0, 0.2201], ["Ga", 0.1667, 0.3333, 0.2201], ["Ga", 0.3333, 0.6667, 0.2201], ["Ga", 0.3333, 0.1667, 0.2201], ["Ga", 0.5, 0.5, 0.2201], ["Ga", 0.6667, 0.8333, 0.2201], ["Ga", 0.5, 0.0, 0.2201], ["Ga", 0.6667, 0.3333, 0.2201], ["Ga", 0.8333, 0.6667, 0.2201], ["Ga", 0.8333, 0.1667, 0.2201], ["N", 0.1667, 0.6667, 0.2337], ["N", 0.3333, 1.0, 0.2337], ["N", 0.1667, 0.1667, 0.2337], ["N", 0.3333, 0.5, 0.2337], ["N", 0.5, 0.8333, 0.2337], ["N", 0.5, 0.3333, 0.2337], ["N", 0.6667, 0.6667, 0.2337], ["N", 0.8333, 1.0, 0.2337], ["N", 0.6667, 0.1667, 0.2337], ["N", 0.8333, 0.5, 0.2337], ["N", 0.0, 0.8333, 0.2337], ["N", 1.0, 0.3333, 0.2337], ["H", 0.3333, 1.0, 0.2553], ["H", 0.1667, 0.1667, 0.2553], ["H", 0.3333, 0.5, 0.2553], ["H", 0.5, 0.8333, 0.2553], ["H", 0.6667, 0.6667, 0.2553], ["H", 0.6667, 0.1667, 0.2553], ["H", 0.8333, 0.5, 0.2553], ["H", 0.0, 0.8333, 0.2553], ["H", 1.0, 0.3333, 0.2553], ["O", 0.9787, 0.6571, 0.6773], ["O", 0.6329, 0.3594, 0.9603], ["O", 0.5716, 0.0012, 0.6326], ["In", 0.677, 0.913, 0.7157], ["O", 0.0461, 0.2115, 0.76], ["O", 0.7373, 0.0082, 0.6752], ["O", 0.579, 0.7915, 0.7535], ["O", 0.3982, 0.2743, 0.8371], ["Si", 0.8797, 0.7066, 0.9293], ["O", 0.3546, 0.2086, 0.6884], ["O", 0.2842, 0.5875, 0.9652], ["O", 0.7157, 0.8001, 0.8472], ["In", 0.8057, 0.4062, 0.9272], ["O", 0.8174, 0.573, 0.9091], ["Si", 0.8479, 0.523, 0.6955], ["Si", 0.9385, 0.7207, 0.8081], ["O", 0.2926, 0.9123, 0.6831], ["O", 0.4277, 0.4368, 0.9614], ["O", 0.4543, 0.7203, 0.8539], ["O", 0.7226, 0.9254, 0.9608], ["O", 0.5373, 0.324, 0.7922], ["O", 0.1146, 0.312, 0.9623], ["O", 0.2789, 0.6152, 0.6333], ["O", 0.2647, 0.2092, 0.7387], ["O", 0.6938, 0.22, 0.9046], ["Si", 0.5569, 0.6604, 0.8457], ["O", 0.5562, 0.1191, 0.6865], ["In", 0.0175, 0.5871, 0.7561], ["O", 0.3579, 0.1782, 0.9625], ["O", 0.4695, 0.883, 0.7165], ["O", 0.9695, 0.4658, 0.9632], ["In", 0.2863, 0.8858, 0.7877], ["O", 0.987, 0.9827, 0.961], ["O", 0.8584, 0.6621, 0.9619], ["O", 0.4909, 0.4812, 0.6339], ["O", 0.0417, 0.813, 0.9211], ["O", 0.4857, 0.78, 0.6673], ["Si", 0.1533, 0.4359, 0.7147], ["In", 0.0213, 0.1745, 0.6586], ["O", 0.297, 0.0713, 0.7958], ["In", 0.1534, 0.4323, 0.8854], ["O", 0.1869, 0.3168, 0.6333], ["O", 0.138, 0.3386, 0.6879], ["In", 0.2796, 0.7371, 0.6666], ["O", 0.703, 0.122, 0.8522], ["Si", 0.2111, 0.2887, 0.7593], ["O", 0.871, 0.1948, 0.6345], ["Si", 0.3813, 0.5554, 0.9454], ["O", 0.002, 0.6894, 0.8366], ["In", 0.6679, 0.0471, 0.9299], ["O", 0.4833, 0.3219, 0.9146], ["O", 0.7253, 0.9232, 0.7985], ["Si", 0.9868, 0.6589, 0.6432], ["O", 0.842, 0.3821, 0.6867], ["In", 0.3759, 0.6817, 0.7405], ["O", 0.3713, 0.0524, 0.7293], ["O", 0.7, 0.5187, 0.685], ["Si", 0.146, 0.7083, 0.8499], ["In", 0.7291, 0.215, 0.6608], ["O", 0.6286, 0.5888, 0.7379], ["O", 0.8366, 0.2053, 0.9599], ["Si", 0.3921, 0.2087, 0.7228], ["O", 0.5129, 0.0278, 0.9585], ["In", 0.5604, 0.7123, 0.9023], ["Si", 0.9944, 0.3391, 0.9506], ["Si", 0.6256, 0.9297, 0.7744], ["O", 0.2114, 0.8191, 0.9651], ["In", 0.6252, 0.4497, 0.8291], ["O", 0.6569, 0.3188, 0.6343], ["O", 0.9931, 0.3732, 0.9175], ["Si", 0.4775, 0.3257, 0.9477], ["In", 0.9976, 0.1015, 0.8808], ["O", 0.7149, 0.7606, 0.6948], ["In", 0.4548, 0.903, 0.8601], ["O", 0.9799, 0.5218, 0.6311], ["O", 0.0214, 0.4208, 0.7313], ["O", 0.881, 0.252, 0.8089], ["O", 0.8365, 0.4078, 0.7692], ["O", 0.1411, 0.5679, 0.8585], ["In", 0.6784, 0.4553, 0.76], ["O", 0.7892, 0.5852, 0.8006], ["O", 0.33, 0.5282, 0.913], ["Si", 0.3733, 0.2338, 0.803], ["O", 0.4758, 0.0991, 0.8697], ["O", 0.9232, 0.8589, 0.8115], ["In", 0.8556, 0.8452, 0.6603], ["O", 0.2627, 0.4437, 0.7409], ["O", 0.1868, 0.8079, 0.8785], ["O", 0.5382, 0.6836, 0.9453], ["O", 0.8754, 0.5844, 0.7269], ["O", 0.3466, 0.1526, 0.634], ["Si", 0.4328, 0.9979, 0.7044], ["In", 0.2041, 0.028, 0.6645], ["Si", 0.8145, 0.9024, 0.8228], ["O", 0.5492, 0.3214, 0.7282], ["O", 0.6887, 0.3614, 0.8594], ["O", 0.7305, 0.0528, 0.751], ["O", 0.0374, 0.943, 0.8728], ["In", 0.5104, 0.3342, 0.6594], ["O", 0.5374, 0.5715, 0.8182], ["In", 0.3197, 0.9881, 0.9423], ["O", 0.1977, 0.2659, 0.8851], ["Si", 0.644, 0.2097, 0.8708], ["O", 0.0088, 0.0012, 0.6314], ["O", 0.0514, 0.7567, 0.7829], ["Si", 0.6219, 0.59, 0.7045], ["Si", 0.854, 0.9428, 0.9415], ["O", 0.5601, 0.5735, 0.8737], ["O", 0.281, 0.8155, 0.8302], ["O", 0.1392, 0.7995, 0.6346], ["O", 0.9667, 0.2691, 0.865], ["Si", 0.1224, 0.8971, 0.8928], ["O", 0.8683, 0.0533, 0.9169], ["O", 0.5474, 0.8946, 0.9001], ["Si", 0.8645, 0.1882, 0.8389], ["O", 0.259, 0.0383, 0.9055], ["O", 0.023, 0.0084, 0.6839], ["In", 0.8893, 0.2556, 0.7655], ["O", 0.6949, 0.8424, 0.6326], ["Si", 0.6143, 0.9056, 0.6518], ["In", 0.3619, 0.2278, 0.8794], ["O", 0.2339, 0.7084, 0.7612], ["O", 0.4663, 0.5117, 0.691], ["O", 0.4987, 0.9408, 0.7866], ["O", 0.8014, 0.7984, 0.9229], ["O", 0.8971, 0.0544, 0.8386], ["O", 0.8611, 0.6875, 0.6326], ["O", 0.2889, 0.3091, 0.7892], ["In", 0.3316, 0.4877, 0.6585], ["O", 0.251, 0.5973, 0.7014]]}, "definitions": "The barrier for holes is the channel's valence edge less the insulator's, and that for electrons is the insulator's conduction edge less the channel's. By our own rule, the glass's valence edge passes over one filled level for every 20 anions, which in oxides usually puts it 0.2 to 0.7 eV under the highest, and with nitrogen can put it further. Its conduction edge passes over up to as many empty levels that are spread over fewer than ten atoms.", "run_times": ["r²SCAN and HSE06 on the channel's crystal (4 atoms): 11 s on 16 vCPUs (Intel Xeon).", "melt, quench and vibrations of the glass with PET-MAD, 6 runs (121 atoms): 1,505 to 3,036 s each on 4 vCPUs (AMD EPYC, Intel Xeon).", "r²SCAN relaxation of the glass in the DFT code, 6 runs (121 atoms): 483 to 802 s each on 16 vCPUs (AMD EPYC, Intel Xeon).", "levels of the glass in the DFT code, once with HSE06 and twice with dielectric-dependent PBE0, 6 runs (121 atoms): 249 to 633 s each on 16 vCPUs (AMD EPYC, Intel Xeon).", "melt and quench of the insulator on the channel with PET-MAD, 10 runs (298 atoms): 911 to 1,715 s each on 16 vCPUs (AMD EPYC, Intel Xeon).", "r²SCAN relaxation of the stack in the DFT code, 10 runs (388 atoms): 369 to 1,154 s each on 16 vCPUs (AMD EPYC, Intel Xeon)."]}